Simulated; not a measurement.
{"material": "amorphous Si₆₄H₂₅C₁₁ at 2.160 g/cm³", "nominal_atomic_percent": {"C": 11.0, "H": 25.0, "Si": 64.0}, "how_its_cells_were_made": "Learned potentials (NEPs) cooled 6 melts of about 120 atoms (starting temperature 2600 to 3300 K) at 5.7 to 27 K/ps, at the stated density. Of several coolings of each, the amorphous one of lowest energy was annealed by the learned potential PET-MAD. The amorphous ones were 5 from NEP89 and 1 from the NEP fitted to PBEsol. VASP, in r²SCAN+rVV10 without spin, then relaxed each glass's atoms at 0 K. Springs hindered gas molecules from forming while it was hot, and where there is Si they also hinder any O from bonding to C or H. The density is an input. So fast a quench leaves far more dangling bonds than a real film has, and the composition may really crystallise or unmix.", "caution": "Some of these results are doubtful; see the notes after them.", "remarks": ["Some of these results are doubtful; see the notes after them."], "cell": "Number 2 of 6. One cell's values scatter about the glass's.", "atoms_in_the_cell": {"C": 13, "H": 30, "Si": 76}, "structure": {"method": "A learned potential's quench, last relaxed in r²SCAN+rVV10 by our DFT code.", "cubic_cell_side_angstrom": 12.129, "positions_angstrom": {"C": [[4.9, 6.0, 11.73], [5.56, 1.03, 7.16], [1.76, 5.62, 0.75], [2.79, 5.3, 1.86], [10.58, 4.19, 8.28], [2.87, 2.65, 7.98], [10.99, 3.9, 9.71], [6.18, 6.3, 11.46], [5.34, 3.39, 9.37], [2.12, 2.05, 0.61], [2.48, 3.65, 9.11], [3.85, 6.17, 10.66], [0.71, 2.34, 0.14]], "H": [[10.33, 6.76, 8.79], [4.1, 5.45, 8.07], [2.63, 2.95, 0.97], [11.05, 5.12, 7.95], [2.53, 4.36, 2.35], [10.48, 3.02, 10.12], [10.76, 4.75, 10.36], [1.09, 2.53, 2.78], [1.62, 4.26, 8.81], [1.03, 0.13, 10.68], [10.71, 11.33, 1.81], [0.07, 2.7, 0.95], [9.52, 4.99, 5.98], [0.82, 5.96, 1.19], [12.06, 3.71, 9.79], [7.26, 10.61, 6.65], [11.39, 4.23, 1.93], [3.7, 1.36, 10.37], [0.69, 3.1, 11.49], [9.01, 6.44, 10.76], [2.37, 2.93, 7.05], [2.2, 3.11, 10.02], [2.14, 1.31, 1.41], [2.52, 1.64, 8.22], [9.5, 4.37, 8.25], [1.51, 4.69, 0.21], [6.51, 6.62, 10.47], [2.72, 1.64, 11.93], [6.98, 6.23, 0.06], [0.1, 1.39, 9.28]], "Si": [[3.72, 2.1, 4.46], [9.7, 8.74, 3.33], [3.05, 10.75, 7.11], [2.26, 6.81, 11.48], [6.55, 0.25, 10.65], [6.82, 10.95, 5.24], [4.31, 7.86, 9.85], [5.15, 1.76, 2.58], [3.88, 8.44, 2.27], [10.14, 0.47, 4.32], [10.28, 10.24, 10.7], [6.69, 4.61, 4.57], [8.78, 9.3, 9.15], [6.17, 8.18, 2.43], [10.94, 2.96, 6.88], [2.49, 9.18, 8.88], [0.86, 11.52, 6.77], [5.51, 11.86, 8.57], [8.56, 1.26, 0.82], [9.88, 0.46, 11.18], [8.68, 8.05, 5.35], [4.12, 10.82, 11.89], [9.61, 12.02, 7.9], [7.37, 5.82, 8.2], [9.29, 2.1, 2.9], [8.35, 1.2, 9.48], [12.09, 11.33, 1.21], [0.25, 9.67, 9.62], [7.38, 9.15, 0.66], [8.65, 10.88, 3.63], [0.33, 7.33, 10.2], [8.55, 5.31, 1.66], [10.35, 4.22, 3.0], [0.01, 0.73, 11.62], [4.51, 0.12, 5.81], [5.73, 9.36, 11.05], [3.49, 10.46, 3.36], [5.38, 3.07, 0.67], [12.06, 9.04, 3.27], [1.31, 2.43, 4.24], [7.23, 3.63, 9.57], [1.17, 5.99, 6.03], [1.34, 7.73, 4.52], [4.77, 2.66, 7.69], [8.24, 5.76, 6.0], [5.73, 7.64, 8.01], [9.26, 1.42, 6.24], [0.87, 7.52, 7.88], [11.75, 0.97, 7.93], [7.42, 11.36, 1.62], [6.51, 9.75, 8.86], [3.49, 5.77, 5.38], [7.66, 3.42, 0.04], [3.05, 9.23, 5.35], [0.47, 9.09, 0.99], [10.92, 8.2, 11.8], [4.77, 3.88, 5.67], [4.59, 5.14, 1.24], [11.88, 9.5, 7.31], [3.97, 4.76, 9.39], [6.51, 8.65, 4.68], [7.08, 2.39, 3.84], [5.03, 11.64, 1.89], [8.98, 7.0, 9.37], [1.21, 11.06, 3.13], [2.93, 6.58, 3.24], [3.37, 11.86, 9.81], [6.97, 1.16, 5.86], [9.18, 7.63, 1.18], [9.57, 9.68, 7.02], [2.73, 8.91, 0.32], [11.97, 4.14, 5.07], [6.41, 5.83, 2.61], [5.12, 2.08, 10.71], [0.35, 0.34, 4.69], [4.75, 7.7, 5.92]]}}, "density": {"method": "It's an input.", "g_per_cm3": 2.16}, "pressure": {"method": "The static pressure at that density, in r²SCAN+rVV10 by our DFT code.", "known_error": "It was within 1.5 GPa of VASP's in 19 films. It depends on the quench, and isn't a prediction of a deposited film's stress.", "gpa": -0.3}, "thermal_conductivity": {"method": "Calculated by the harmonic theory of Allen and Feldman, in r²SCAN+rVV10 without spin, by our plane-wave PAW DFT code. That relaxed the cell's atoms again at its volume, to 0.003 eV/Å, and found its force constants by perturbation theory, at 500 eV and the k-point (¼, ¼, ¼). They were interpolated to 4×4×4 wavevectors. The long-ranged forces of the Born charges are left out in this cell, where the filled and empty levels at that k-point, which may be a defect's, lie within 0.5 eV, and the levels there are smeared by 0.05 eV. A mode's diffusivity sums its couplings to the others by the heat flux, and we gave that sum's delta function a Gaussian's standard deviation of 1.1 meV, which is four spacings of the lower half of the modes. The modes have Bose–Einstein statistics, and the structure is frozen at every temperature. Anharmonicity, the long free paths of sound waves, any electrons' heat and a film's interfaces are left out.", "known_error": "It failed its check, and can read far too low. For 17 films of silicon nitride, silicon and carbon at room temperature, it gave a median 0.7 of the measured value, and 0.4 to 1.0 for eight in ten. It told them apart no better than one constant does. Hydrogenated silicon came out at a third of the measured value, and a bulk diamond-like carbon at under a tenth. Three carbon films read 0.8 to 1.5 at room temperature, and 0.4 to 0.9 at 100 K.", "cautions": ["Some of these results are doubtful; see the notes after them."], "at_300_k_w_per_m_k": 0.613, "along_x_y_and_z_at_300_k_w_per_m_k": [0.586, 0.626, 0.627], "by_temperature_w_per_m_k": {"100 K": 0.381, "150 K": 0.492, "200 K": 0.554, "250 K": 0.59, "300 K": 0.613, "400 K": 0.638, "500 K": 0.651, "600 K": 0.658}, "notes_on_the_results": {"cautions": ["In this cell, halving or doubling the Gaussian changes the value at 100 K by 11%."]}}, "notes_on_the_results": {"caution": ["Some or all of this glass's cells have partly unmixed, into domains about as wide as a cell. So the values can depend on the cell's size, and needn't be a uniform glass's."], "remarks": ["The cells together hold free molecules, which a real film might lose: 1 CH4."]}, "run_times": ["r²SCAN+rVV10 relaxation, perturbation theory and Allen–Feldman sums in our DFT code (119 atoms): 1,446 s on 16 vCPUs (AMD EPYC)."]}